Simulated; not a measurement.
{"formula": "MgCr2Te4", "space_group": "Fd-3m", "property": "band gap and magnetic moments under pressure", "method": {"name": "r²SCAN+rVV10, from cells of slightly less and more volume with the shape and atoms relaxed, at 0 K", "program": "dft", "known_error": "In our tests of r²SCAN on nine mostly stiff crystals without moments, the gap's dE/d ln V was on average 1.0 eV from the measured one and its dE/dP 7 meV per GPa, though a soft crystal's error per GPa can be many times that, and those tests say nothing of a magnet's slopes."}, "notes": ["The remaining notes are on the crystal's structure and ground state.", "Without a U, the gap in r²SCAN+rVV10 of a compound with moments on an open d shell can be several times too narrow.", "With spin–orbit coupling a gap in r²SCAN+rVV10 is usually too narrow, so it needn't be nearer the real one than the gap without.", "r²SCAN+rVV10 can choose the wrong magnetic order, or give one to a crystal that really has none."], "caution": "Some of these results are doubtful; see the notes after them.", "values": {"gap_slope_with_pressure_meV_per_GPa": -6.8, "gap_slope_with_log_volume_eV": 0.37, "least_direct_gap_slope_with_log_volume_eV": -1.91, "log_moment_slope_with_log_volume": 0.57, "hydrostatic_bulk_modulus_GPa": 54.8}, "structure": {"origin_choice": 2, "cell": {"a": 11.572}, "sites": [["Mg", "8a", 0.125, 0.125, 0.125], ["Cr", "16d", 0.5, 0.5, 0.5], ["Te", "32e", 0.2626, 0.2626, 0.2626]], "relaxed_in": "r²SCAN+rVV10", "starting_structure": "a calculated one, made by putting other elements into a structure from the Materials Project or the Crystallography Open Database and relaxing it with the learned potential PET-OMat"}, "ground_state": {"method": "r²SCAN+rVV10", "program": "dft", "energy_above_hull_meV_per_atom": 16, "band_gap_eV": 0.37, "band_gap_with_spin_orbit_eV": 0.07, "magnetic_order": "ferromagnetic"}, "notes_on_the_results": {"notes": ["With 1% less and more volume (steps of 0.01 in ln V), and the shape and atoms relaxed, in the same magnetic order, the pressure changes by +0.56 and −0.54 GPa, which is a bulk modulus of 54.8 GPa.", "The r²SCAN+rVV10 gap changes by −4 meV when squeezed and by +3 meV when stretched, so dE/d ln V is 0.37 eV and dE/dP is −6.8 meV per GPa.", "The least direct gap changes by +19 meV when squeezed and by −19 meV when stretched, so its dE/d ln V is −1.91 eV and its dE/dP is 34.8 meV per GPa.", "The integral of the spin density's size, which is 1.13 μB per atom, changes by −0.57% when squeezed and by +0.58% when stretched, so d ln m/d ln V is 0.57. The net moment doesn't change.", "A slope of under 1 eV in the volume is within the method's error, so even its sign is unsure.", "Spin–orbit coupling more than halves the gap in r²SCAN+rVV10, so these values, which leave it out, may be far off."]}, "run_times": {"this_property": ["r²SCAN+rVV10 relaxation in a fixed cell, 3 runs (14 atoms, 5×5×5 k-mesh, spin-polarised): from 12 s (1 step) to 18 s (3 steps) on 16 vCPUs (AMD EPYC), summing to 48 s.", "r²SCAN+rVV10 single point with band energies, 3 runs (14 atoms, 5×5×5 k-mesh, bands at 11 k-points, spin-polarised): 10 to 13 s each on 16 vCPUs (AMD EPYC), summing to 35 s.", "Together these used 22 vCPU-minutes."]}}